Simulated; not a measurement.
{"formula": "VWP2", "space_group": "P-3m1", "property": "relaxed structure and formation energy", "method": {"name": "r²SCAN", "program": "our DFT code", "known_error": "On compounds other than oxides and halides in our tests, it missed measured formation enthalpies by 0.06 eV per atom and volumes by 1.6% on average. Its competing phases and elements may have used any of our builds. Put on one zero, their energies agreed within 0.13 meV per atom in nine of ten, but about one magnetic run in fifty ended in another state."}, "notes": ["A learned potential took the relaxation's first steps, and DFT finished it. No distortion of lower symmetry was looked for, except any that an order of spins or orbitals brings, so the crystal may be unstable against one.", "The values with spin–orbit coupling rest on a further run, with no atom moved. All the others leave it out. In our tests on six compounds, our DFT code and VASP differed by 0.01 eV per atom on average in the coupling's effect on the formation energy.", "The hull is built from a list of measured and predicted phases of these elements, in the same method. Most of those were relaxed by a learned potential and then loosely by DFT, which in a few left the potential's cell as it was.", "In our tests the cohesive energies of 22 transition metals missed by 0.4 eV per atom on average, and a compound carries its elements' errors in proportion.", "The states at the Fermi level are averaged over about 0.1 eV.", "The formation energy is relative to bcc V, bcc W and black P (measured enthalpies usually start from red P or else from white P, which lies higher)."], "structure": {"cell": {"a": 3.175, "c": 6.326}, "sites": [["V", "1a", 0, 0, 0], ["W", "1b", 0, 0, 0.5], ["P", "2d", "1/3", "2/3", 0.2406]], "relaxed_in": "r²SCAN", "before_relaxation": {"source": "a calculated one from the Alexandria database", "space_group": "P-3m1", "cell": {"a": 3.178, "c": 6.384}, "sites": [["V", "1a", 0, 0, 0], ["W", "1b", 0, 0, 0.5], ["P", "2d", "1/3", "2/3", 0.2402]]}}, "values": {"formation_energy_eV_per_atom": -0.667, "energy_above_hull_meV_per_atom": 41, "cohesive_energy_eV_per_atom": 5.52, "band_gap_eV": 0.0, "states_at_fermi_level_per_eV_per_atom": 0.47, "unenhanced_sommerfeld_coefficient_mJ_per_K2_per_mol_of_atoms": 1.1, "density_g_per_cm3": 8.92, "volume_Å3_per_atom": 13.8, "magnetic_order": "none", "formation_energy_with_spin_orbit_eV_per_atom": -0.65, "band_gap_with_spin_orbit_eV": 0.0, "states_at_fermi_level_with_spin_orbit_per_eV_per_atom": 0.48, "dimensions_of_bonding": 3, "is_polar": false, "nearest_neighbours_Å": {"V–P": 2.38, "W–P": 2.46}, "neighbours": {"V": "6 P at 2.38 Å, 2 W at 3.16 Å and 6 V at 3.17 Å [VP₆ octahedron, angles 84 to 96°]", "W": "6 P at 2.46 Å, 2 V at 3.16 Å and 6 W at 3.17 Å [WP₆ octahedron, angles 80 to 100°]", "P": "3 V at 2.38 Å and 3 W at 2.46 Å"}, "lowest_mixture_of_other_formulas": [{"formula": "V5W3P8", "space_group": "Imm2", "share_of_atoms": 0.8, "formation_energy_eV_per_atom": -0.754, "structure_is_from": "our own calculations"}, {"formula": "WP", "space_group": "P-6m2", "share_of_atoms": 0.2, "formation_energy_eV_per_atom": -0.426, "structure_is_by_analogy": true}], "energy_above_that_mixture_meV_per_atom": 22}, "notes_on_the_results": {"notes": ["Through its 6 P, V shares faces with 2 W, edges with 6 V, and corners with 12 W. Through its 6 P, W shares faces with 2 V, edges with 6 W, and corners with 12 V.", "The crystal lies 41 meV per atom above another structure of this formula, one from our own calculations in space group P6_3/mmc. That structure has a formation energy of −0.708 eV per atom and 13.9 Å³ per atom, and is listed with 8 atoms in its primitive cell. On its own mesh of k-points, that structure's gap is zero in r²SCAN (a full calculation may find another magnetic order, and a gap that differs by about 1 eV).", "No lower state came from starting with parallel or opposed spins."]}, "run_times": {"relaxation_and_ground_state": ["The learned potential PET-OMat, first guess at the structure, which DFT may not use (4 atoms): 10 s on 4 vCPUs (AMD EPYC).", "Our DFT code, r²SCAN single point, 7 runs: from 5 s (4 atoms, 726 k-points, light settings) to 9 s (8 atoms, 363 k-points, spin-polarised, light settings) on 4 vCPUs (AMD EPYC), summing to 52 s.", "Our DFT code, r²SCAN single point, 2 runs (8 atoms, 432 k-points, spin-polarised, light settings): 9 to 13 s each on 16 vCPUs (AMD EPYC).", "Our DFT code, r²SCAN relaxation (4 atoms, 864 k-points, 6 steps): 10 s on 4 vCPUs (AMD EPYC).", "Our DFT code, r²SCAN relaxation (4 atoms, 4,356 k-points, 5 steps): 15 s on 16 vCPUs (AMD EPYC).", "Our DFT code, r²SCAN single point with band energies (4 atoms, 972 k-points, bands at 429 k-points): 12 s on 4 vCPUs (AMD EPYC).", "Our DFT code, r²SCAN single point with density of states (4 atoms, 2,916 k-points): 13 s on 4 vCPUs (AMD EPYC).", "Our DFT code, r²SCAN+SOC single point with density of states (4 atoms, 2,916 k-points): 12 s on 16 vCPUs (AMD EPYC).", "Together these used 20 vCPU-minutes."]}}